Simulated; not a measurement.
{"formula": "CaCeInCl6", "space_group": "P-31c", "property": "refractive index and optical absorption", "method": {"name": "r²SCAN+U by independent particles, moved to HSE06's gap, without excitons, local fields, phonons or spin–orbit coupling", "program": "dft", "known_error": "We have no test on magnets, and in our tests on 54 other crystals with direct gaps over 1.2 eV, it missed the refractive index measured below the gap by 3% on average."}, "notes": ["Spin–orbit coupling, which is left out, splits a partly filled f shell, and may change the gap and this spectrum markedly.", "The onsets share the error of HSE06's gap. We have no test on such magnets, and in our tests on 44 magnetic insulators of 3d metals HSE06 missed the measured gap by 0.7 eV on average.", "The remaining notes are on the crystal's structure and ground state.", "In our tests on UO₂, CeO₂ and CeF₃, the gap in r²SCAN+U was about 1 to 3 eV too narrow (against the measured gaps in Chen and Kaltsoyannis, J. Phys. Chem. C 126, 11426, 2022; Lukens et al., Chemical Science, 2023; and Itoh et al., Journal of Luminescence, 2009).", "r²SCAN+U can choose the wrong magnetic order, or give one to a crystal that really has none."], "caution": "Some of these results are doubtful; see the notes after them.", "structure": {"cell": {"a": 7.247, "c": 13.214}, "sites": [["Ca", "2c", "1/3", "2/3", 0.25], ["Ce", "2d", "2/3", "1/3", 0.25], ["In", "2b", 0, 0, 0], ["Cl", "12i", 0.0034, 0.3701, 0.1346]], "relaxed_in": "r²SCAN+U (U = 1 eV on Ce)", "starting_structure": "a calculated one from the Alexandria database"}, "values": {"refractive_index_at_long_wavelengths": 1.66, "electronic_permittivity": 2.77, "refractive_index_at_589_nm": 1.69, "refractive_index_at_589_nm_by_polarisation": {"across c": 1.69, "along c": 1.68}, "birefringence_at_long_wavelengths": 0.017, "birefringence_at_589_nm": 0.017, "abbe_number": 41, "onset_of_direct_absorption_at_1_per_μm_eV": 5.29, "onset_above_band_gap_eV": 0.89, "onset_of_direct_absorption_at_10_per_μm_eV": 6.65, "direct_absorption_at_589_nm_per_μm": 0, "efficiency_of_an_ideal_solar_cell_0.5_μm_thick_by_direct_absorption_percent": 0.0}, "ground_state": {"method": "r²SCAN+U", "program": "dft", "energy_above_hull_meV_per_atom": 40, "magnetic_order": "ferromagnetic", "kind_of_order_is_decided_in_this_method": false}, "notes_on_the_results": {"notes": ["Every transition is moved up by 2.30 eV, which makes the least direct gap 4.45 eV, as in HSE06. The band gap in HSE06 is 4.39 eV, and without phonons nothing is absorbed between the two.", "The transition across r²SCAN+U's least direct gap, at M, is forbidden or nearly so: its Kane energy 2|p|²/m is under 0.01 eV. The first transition at that point whose mean Kane energy is 1 eV or more lies 2.26 eV higher.", "Direct absorption that is under 1 per μm, but can still matter in a thick piece, begins at the least direct gap of 4.45 eV.", "The polarisations' onsets lie close together: their spread, from where one reaches 1 per μm to where all do, is 0.01 eV.", "Up to 11 eV, the mean ε₂, smoothed by 0.1 eV, has peaks of 0.42 at 6.1 eV, 3.2 at 6.9 eV, 3.1 at 7.7 eV and 4.0 at 9.1 eV.", "The shift exceeds the gap that it corrects, so the strength of the absorption near the edge is uncertain. Where that absorption is strong, the index is uncertain too, even at long wavelengths. In a magnet one shift for all transitions is crude, and those within an ion's own shell, which colour many such crystals, are missing. r²SCAN+U misplaces the f levels of Ce, so the transitions from or to them are unreliable.", "The remaining notes are on the crystal's structure and ground state.", "The magnetic order is undecided, since the lowest states are too close to rank with confidence. The spins lie 7.2 Å or more apart and hardly couple, so they would be paramagnetic at all but the lowest temperatures."]}, "run_times": {"this_property": ["HSE06 single point with band energies (18 atoms, 18 k-points, bands at 2 k-points, spin-polarised): 4.0 min on 16 vCPUs (Intel Xeon).", "r²SCAN+U single point with independent-particle optics, 2 runs (18 atoms, 75 k-points, spin-polarised): 37 s (1 k-point for the optics, 70 empty bands) and 15 min (137 empty bands, k·p interpolation between the k-points) on 16 vCPUs (Intel Xeon).", "Together these used 5.1 vCPU-hours."]}}